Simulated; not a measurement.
{"formula": "CsCu2Cl3", "space_group": "Cmcm", "property": "orbital make-up of the electronic states", "method": {"name": "r²SCAN+rVV10, with Löwdin's projections of the states", "program": "our DFT code", "known_error": "In our tests on 61 crystals, our DFT code and VASP agreed within 0.05 eV on a centre and 1 point on a share nine times in ten, but another choice of orbitals often changes a share by 10 to 60% of itself, and typically moves a centre by 0.1 eV, or by 0.3 for an early metal's d and 0.7 for a metal's p."}, "notes": ["Our DFT code projects the states on free atoms' orbitals, made orthogonal by Löwdin's method, and our own script averages over energy, so counts and shares are approximate.", "A shell's centre is the mean energy of the middle 80% of its filled states, over all its element's atoms, and its marks are the means around their 10% and 90% points. Its count includes its share of the bonds, so a formally empty shell has one too.", "Energies are from the valence-band top, and states are counted down to −12 eV, or −17 for Cs 5p and Cl 3p. A shell may have gaps between its marks, so its centre is a mean and needn't be a level. Weight in a distant band can pull a mark far out, and the centre too.", "The shares of the highest filled and the lowest empty state are means over any states that are degenerate with them. Those within 0.3 eV can differ, since a flatter band nearby can outweigh that state.", "The empty d shell of Cs isn't projected on, so the other atoms' shares take in part of that weight.", "These states are calculated without spin–orbit coupling, which would split Cs 5p.", "The remaining notes are on the crystal's structure and ground state.", "A real form can lie above another if it is made at high pressure or temperature. DFT can also misrank two forms, as r²SCAN puts rutile above anatase, and hcp Co above bcc.", "r²SCAN binds monovalent Cu in halides too weakly against divalent Cu and the metal, by 0.3 to 0.5 eV for each Cu atom in our tests against measurement. So it makes the real CuCl, CuBr and CuI unstable, and halides with less Cu too stable.", "r²SCAN+rVV10 puts Cu's and Ag's filled d levels too high, so such a compound's gap is typically 1 to 2 eV too narrow, and can close."], "caution": "Some of these results are doubtful; see the notes after them.", "structure": {"cell": {"a": 9.677, "b": 11.539, "c": 5.308}, "sites": [["Cs", "4c", 0, 0.1798, 0.25], ["Cu", "8e", 0.3352, 0, 0], ["Cl", "4c", 0, 0.6112, 0.25], ["Cl", "8g", 0.2177, 0.8745, 0.25]], "relaxed_in": "r²SCAN+rVV10", "starting_structure": "a measured one from the Crystallography Open Database"}, "values": {"filled_shells": {"Cs 5p": {"electrons_per_atom": 6.0, "centre_eV": -8.29, "lower_mark_eV": -8.4, "upper_mark_eV": -7.7}, "Cu 3d": {"electrons_per_atom": 9.9, "centre_eV": -0.94, "lower_mark_eV": -3.1, "upper_mark_eV": -0.2}, "Cl 3p": {"electrons_per_atom": 5.6, "centre_eV": -4.28, "lower_mark_eV": -5.7, "upper_mark_eV": -1.6}}, "shares_within_0.3_eV_of_the_valence_band_top_percent": {"Cu 3d": 80, "Cl 3p": 19, "the rest": 2}, "shares_within_0.3_eV_of_the_conduction_band_bottom_percent": {"Cl 3p": 11, "Cu 3d": 2, "the rest": 87}, "shares_of_the_highest_filled_state_percent": {"Cu 3d": 73, "Cl 3p": 26, "the rest": 1}, "shares_of_the_lowest_empty_state_percent": {"Cl 3p": 9, "Cu 3d": 2, "the rest": 89}}, "ground_state": {"method": "r²SCAN+rVV10", "program": "our DFT code", "energy_above_hull_meV_per_atom": 32, "magnetic_order": "none"}, "notes_on_the_results": {"notes": ["The highest energy at which Cs 5p holds most of the states is −8.14 eV, and the next band begins 1.95 eV above that.", "The rest of the states lies in shells that aren't named, such as most elements' outer s, or in no orbital, as between the atoms. At the conduction-band bottom it is so large that the named shells are a poor description. Most metals' empty p shells aren't projected on, so their neighbours' counts and shares take in part of that weight.", "The remaining notes are on the crystal's structure and ground state.", "Its volume ends 6% smaller than in the measured structure from which it began, which is beyond the usual error.", "The crystal lies 32 meV per atom above another structure of this formula, one built by analogy with a form of CsCu₂BrCl₂, in space group P-1."]}, "run_times": {"this_property": ["Our DFT code, r²SCAN+rVV10 single point with density of states (12 atoms, 80 k-points, 704-point k-mesh for the density of states): 23 s on 16 vCPUs (AMD EPYC)."]}}